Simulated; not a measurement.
{"material": "amorphous Si₉₁Al₉ oxynitride with 47% N", "family": "silicate glasses and oxynitrides", "design": {"base": "Si", "second": "Al", "second_percent": 9, "third": null, "third_percent": 0, "fourth": null, "fourth_percent": 0, "nitrogen": 47}, "nominal_atomic_percent": {"Al": 3.48, "N": 28.8, "O": 32.48, "Si": 35.23}, "method": "One cell of this glass, which learned potentials quenched from the melt and DFT then relaxed. One cell's values scatter about the glass's. Springs kept the hot anions from pairing. So fast a quench leaves more disorder than a real glass has, and the composition may really crystallise or unmix. VASP then calculated the cells in r²SCAN+rVV10 at one k-point, without spin. A cell counts as relaxed if no force is over 0.15 eV/Å. A learned potential proposes how the ions follow a strain or a field, and directions in which it slides are pinned. That can leave one cell's modulus a fifth too high. The moduli are Voigt's averages, an upper bound. Neighbours are counted within 1.32 times the cation's usual distance to its three nearest anions, and their means are over the cations. The mean bond length averages each kind of bond's median. The formation energy is from the elements' crystals and molecules, whose runs had their own cutoff and k-meshes, with no correction. The electrons' responses are plain r²SCAN's. The spectrum is of independent electrons on a finer mesh, with the empty bands raised by HSE06's shift. Tauc's line is fitted where α is 30,000 to 200,000 per cm, and no gap is given where it ends well below the cells' lowest transitions. The index is at 633 nm, from ε∞ in a finite field, with that spectrum's dispersion.", "check_against_measurements": {"summary": "Against measurements on dense films and bulk glasses of oxides and oxynitrides, this method's mean error, and its root-mean-square error in a change, were: density 1% low and 5% (45 cases); Young's modulus 18% low and 21% (29 cases); index 1% high and 3% (34 cases); dielectric constant κ 3% low and 37% (76 cases); Tauc gap 13% low and 23% (31 cases, and 1 with no value). Over amorphous materials of all sorts, they were 1% high and 2% for 50 bond lengths, and 1% high and 13% for 53 coordination numbers. No formation energy or thermal conductivity was compared.", "properties": {"density": {"bar": "met", "least_change_taken_as_resolved": "12%"}, "Young's modulus": {"bar": "missed, with an error in a change of 21% (23% among films), against a bar of 11% and 64% for predicting no change", "least_change_taken_as_resolved": "26%"}, "refractive index": {"bar": "missed, with an error in a change of 4.1% among films, against a bar of 3.5% and 19% for predicting no change", "least_change_taken_as_resolved": "7%"}, "dielectric constant κ": {"bar": "missed, with an error in a change of 37% (45% among films), against a bar of 15% and 90% for predicting no change", "least_change_taken_as_resolved": "57%"}, "Tauc gap": {"bar": "missed, with an error in a change of 23%, against a bar of 9% and 39% for predicting no change", "least_change_taken_as_resolved": "26%"}, "mean bond length": {"bar": "missed, with an error in a change of 2.7% among films, against a bar of 2% and 22% for predicting no change", "least_change_taken_as_resolved": "4%"}, "mean coordination number": {"bar": "missed, with an error in a change of 13% (15% among films), against a bar of 10% and 69% for predicting no change", "least_change_taken_as_resolved": "17%"}}}, "atoms_in_the_cell": {"Al": 4, "N": 30, "O": 33, "Si": 36}, "density_g_per_cm3": 2.757, "youngs_modulus_gpa": 144.791, "mean_coordination": 4.025, "mean_bond_length_angstrom": 1.7, "formation_energy_ev_per_atom": -1.961, "static_dielectric_constant": 6.676, "refractive_index": 1.769, "tauc_gap_ev": 5.12, "bulk_modulus_gpa": 103.133, "shear_modulus_gpa": 57.184, "electronic_dielectric_constant": 3.064, "hse06_gap_between_levels_at_gamma_ev": 4.041, "failures": [], "structure_from_the_learned_potential": {"cubic_cell_side_angstrom": 10.777, "positions_angstrom": {"Al": [[0.107, 1.749, 2.805], [4.354, 1.038, 9.903], [2.225, 6.484, 1.284], [3.659, 7.865, 9.846]], "N": [[10.562, 10.712, 3.055], [3.759, 5.007, 7.573], [9.229, 5.729, 2.486], [2.738, 9.458, 10.02], [8.653, 7.983, 10.19], [6.691, 6.515, 6.785], [9.911, 1.839, 8.584], [2.541, 4.278, 5.174], [2.102, 9.373, 7.086], [2.62, 7.175, 8.539], [8.184, 1.226, 6.453], [0.174, 0.293, 5.837], [9.654, 2.983, 2.069], [2.779, 3.394, 1.751], [5.443, 7.422, 9.48], [1.867, 2.525, 7.407], [5.626, 0.187, 5.002], [3.893, 2.19, 3.625], [6.928, 6.249, 0.859], [1.072, 0.472, 8.938], [10.651, 9.823, 10.678], [4.179, 2.67, 9.057], [9.594, 9.764, 7.834], [8.42, 10.467, 9.928], [2.873, 7.055, 5.649], [8.413, 9.72, 1.956], [7.578, 1.359, 3.406], [7.341, 6.356, 3.875], [0.951, 5.076, 7.599], [8.437, 10.064, 4.926]], "O": [[7.821, 5.802, 8.996], [5.778, 0.115, 9.665], [4.968, 5.642, 4.959], [6.053, 8.279, 4.889], [3.952, 8.864, 3.709], [7.099, 3.97, 2.363], [2.458, 5.003, 10.097], [1.82, 9.157, 1.759], [3.955, 6.831, 0.639], [0.853, 4.9, 1.249], [6.176, 4.043, 7.832], [10.686, 3.408, 5.843], [9.33, 5.114, 0.064], [7.399, 2.088, 9.04], [7.084, 1.17, 0.862], [9.579, 5.819, 5.299], [7.073, 8.883, 7.908], [1.628, 9.202, 4.301], [8.487, 4.031, 7.096], [1.133, 2.792, 10.225], [5.95, 10.014, 2.609], [4.105, 1.1, 0.832], [1.977, 0.834, 2.343], [1.242, 7.391, 0.207], [9.728, 8.069, 3.794], [2.886, 0.38, 5.257], [4.393, 2.19, 6.323], [2.342, 6.797, 2.995], [5.188, 4.822, 10.134], [3.564, 0.479, 8.267], [1.084, 2.781, 3.741], [4.614, 8.368, 7.181], [8.44, 3.552, 4.521]], "Si": [[8.274, 6.319, 10.459], [9.068, 6.59, 3.942], [1.355, 9.008, 0.186], [9.443, 10.646, 6.304], [5.928, 7.741, 7.89], [8.469, 2.23, 7.809], [8.37, 9.07, 8.802], [7.462, 5.565, 2.348], [2.562, 3.368, 3.708], [6.232, 6.682, 5.119], [2.265, 5.549, 8.46], [7.141, 0.82, 10.039], [9.067, 9.387, 0.408], [1.333, 3.906, 6.49], [5.4, 9.498, 4.068], [7.284, 5.165, 7.642], [8.183, 2.925, 3.021], [4.8, 4.174, 8.687], [2.301, 10.218, 8.564], [7.35, 0.645, 5.023], [0.816, 2.118, 8.71], [9.371, 4.239, 5.622], [9.29, 9.636, 3.492], [2.746, 7.843, 4.135], [1.584, 10.31, 5.763], [10.206, 0.034, 9.158], [3.603, 5.441, 5.864], [1.886, 3.879, 0.36], [7.195, 0.196, 2.155], [1.342, 10.173, 2.871], [3.354, 1.792, 2.023], [3.008, 7.942, 7.106], [9.994, 4.609, 1.482], [4.247, 1.234, 5.016], [5.438, 6.295, 10.74], [3.475, 2.062, 7.653]]}}, "structure_relaxed_by_dft": {"cubic_cell_side_angstrom": 10.758, "positions_angstrom": {"Al": [[0.106, 1.74, 2.782], [4.348, 1.012, 9.879], [2.213, 6.459, 1.279], [3.661, 7.863, 9.835]], "N": [[10.546, 10.691, 3.043], [3.749, 4.997, 7.568], [9.214, 5.714, 2.475], [2.738, 9.451, 10.008], [8.649, 7.971, 10.169], [6.678, 6.506, 6.77], [9.885, 1.848, 8.57], [2.53, 4.272, 5.166], [2.081, 9.359, 7.077], [2.612, 7.171, 8.531], [8.169, 1.227, 6.443], [0.169, 0.315, 5.799], [9.63, 2.967, 2.049], [2.788, 3.391, 1.751], [5.435, 7.417, 9.461], [1.868, 2.511, 7.393], [5.61, 0.182, 4.997], [3.888, 2.191, 3.624], [6.927, 6.239, 0.851], [1.063, 0.478, 8.926], [10.644, 9.821, 10.678], [4.179, 2.657, 9.052], [9.586, 9.76, 7.819], [8.416, 10.455, 9.911], [2.858, 7.04, 5.643], [8.392, 9.707, 1.954], [7.564, 1.348, 3.401], [7.333, 6.338, 3.869], [0.947, 5.047, 7.61], [8.427, 10.041, 4.92]], "O": [[7.814, 5.792, 8.975], [5.771, 0.088, 9.636], [4.957, 5.624, 4.945], [6.034, 8.262, 4.879], [3.934, 8.843, 3.697], [7.073, 3.955, 2.358], [2.448, 5.009, 10.098], [1.84, 9.141, 1.77], [3.948, 6.82, 0.642], [0.86, 4.899, 1.266], [6.167, 4.032, 7.816], [10.666, 3.394, 5.839], [9.327, 5.099, 0.054], [7.38, 2.089, 9.029], [7.062, 1.167, 0.856], [9.571, 5.808, 5.289], [7.077, 8.866, 7.884], [1.617, 9.181, 4.3], [8.469, 4.021, 7.079], [1.119, 2.794, 10.216], [5.921, 10.002, 2.6], [4.108, 1.085, 0.829], [1.975, 0.843, 2.337], [1.227, 7.385, 0.216], [9.732, 8.05, 3.764], [2.881, 0.369, 5.232], [4.391, 2.191, 6.314], [2.337, 6.761, 2.992], [5.186, 4.818, 10.119], [3.556, 0.475, 8.25], [1.06, 2.798, 3.712], [4.601, 8.371, 7.171], [8.421, 3.54, 4.512]], "Si": [[8.274, 6.307, 10.437], [9.061, 6.578, 3.927], [1.359, 9.001, 0.198], [9.432, 10.622, 6.29], [5.919, 7.735, 7.872], [8.442, 2.235, 7.792], [8.373, 9.052, 8.78], [7.448, 5.549, 2.341], [2.547, 3.364, 3.697], [6.222, 6.666, 5.103], [2.257, 5.546, 8.462], [7.124, 0.814, 10.017], [9.06, 9.374, 0.412], [1.33, 3.891, 6.485], [5.38, 9.481, 4.06], [7.269, 5.159, 7.627], [8.165, 2.912, 3.01], [4.792, 4.162, 8.679], [2.286, 10.204, 8.552], [7.337, 0.636, 5.019], [0.809, 2.126, 8.701], [9.356, 4.227, 5.607], [9.279, 9.619, 3.484], [2.73, 7.82, 4.128], [1.573, 10.298, 5.754], [10.182, 0.05, 9.151], [3.593, 5.43, 5.857], [1.886, 3.871, 0.37], [7.175, 0.195, 2.151], [1.345, 10.16, 2.871], [3.368, 1.79, 2.02], [2.997, 7.935, 7.094], [9.981, 4.592, 1.476], [4.239, 1.233, 5.009], [5.438, 6.293, 10.721], [3.474, 2.059, 7.643]]}}, "run_times": ["melt and quench on the learned potential PET-MAD-S 1.6 (with VASP's single points, to correct its pressure), 6 runs (98 to 103 atoms): 5,104 to 6,207 s each on 4 vCPUs (AMD EPYC).", "r²SCAN+rVV10 relaxation in VASP, 6 runs (98 to 103 atoms): 171 to 630 s each on 16 vCPUs (AMD EPYC, Intel Xeon).", "r²SCAN response to a field in VASP, 4 runs (98 to 103 atoms): 836 to 994 s each on 16 vCPUs (AMD EPYC).", "r²SCAN+rVV10 force constants in VASP, 4 runs (98 to 103 atoms): 359 to 651 s each on 16 vCPUs (AMD EPYC).", "r²SCAN+rVV10 elastic constants in VASP, 6 runs (98 to 103 atoms): 542 to 917 s each on 16 vCPUs (AMD EPYC, Intel Xeon).", "HSE06 levels in VASP, 4 runs (98 to 103 atoms): 90 to 147 s each on 16 vCPUs (AMD EPYC, Intel Xeon).", "r²SCAN optical spectrum in VASP, 4 runs (98 to 103 atoms): 350 to 588 s each on 16 vCPUs (AMD EPYC, Intel Xeon)."]}